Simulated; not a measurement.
{"formula": "VCoAl", "space_group": "Cmcm", "property": "orbital make-up of the electronic states", "method": {"name": "r²SCAN, with Löwdin's projections of the states", "program": "our DFT code", "known_error": "In our tests on 61 crystals, our DFT code and VASP agreed within 0.05 eV on a centre and 1 point on a share nine times in ten, but another choice of orbitals often changes a share by 10 to 60% of itself, and typically moves a centre by 0.1 eV, or by 0.3 for an early metal's d and 0.7 for a metal's p."}, "notes": ["Our DFT code projects the states on free atoms' orbitals, made orthogonal by Löwdin's method, and our own script averages over energy, so counts and shares are approximate.", "A shell's centre is the mean energy of the middle 80% of its filled states, over all its element's atoms, and its marks are the means around their 10% and 90% points. Its count includes its share of the bonds, so a formally empty shell has one too.", "Energies are from the Fermi level, and states are counted down to −12 eV, or −17 for V 3d and Al 3p. A shell may have gaps between its marks, so its centre is a mean and needn't be a level. Weight in a distant band can pull a mark far out, and the centre too.", "Densities of states are of both spins, and are converged to about 5%, except beside narrow peaks and in dips. Those at the Fermi level are averaged over about 0.1 eV, so beside a steep edge they take in its tail.", "The rest of the states lies in shells that aren't named, such as most elements' outer s, or in no orbital, as between the atoms. Most metals' empty p shells aren't projected on, so their neighbours' counts and shares take in part of that weight.", "The remaining notes are on the crystal's structure and ground state.", "r²SCAN puts the magnetic metals Cr, Fe and Co too low in energy beside many of their compounds, so one that has been made can seem unstable, most of all where that element is among its competing phases.", "r²SCAN can give a metal moments that are too large, or that the real one lacks, and can choose the wrong order."], "values": {"filled_shells": {"V 3d": {"electrons_per_atom": 4.0, "centre_eV": -1.73, "lower_mark_eV": -3.7, "upper_mark_eV": -0.4}, "Co 3d": {"electrons_per_atom": 8.0, "centre_eV": -2.07, "lower_mark_eV": -3.7, "upper_mark_eV": -0.8}, "Al 3p": {"electrons_per_atom": 2.4, "centre_eV": -3.82, "lower_mark_eV": -7.4, "upper_mark_eV": -1.2}}, "states_at_the_fermi_level_per_eV_per_atom": 0.43, "mean_states_per_eV_per_atom_in_ranges_from_the_fermi_level": {"−1.5 to 0 eV": 1.09, "−0.3 to 0 eV": 0.62, "0 to 0.3 eV": 0.34, "0 to 1.5 eV": 0.64}, "shares_at_the_fermi_level_percent": {"V 3d": 52, "Co 3d": 29, "Al 3p": 8, "the rest": 10}, "states_at_the_fermi_level_per_eV_per_atom_of_its_element": {"V 3d": 0.68, "Co 3d": 0.38, "Al 3p": 0.11}}, "structure": {"cell": {"a": 2.911, "b": 12.526, "c": 3.974}, "sites": [["V", "4c", 0, 0.2428, 0.25], ["Co", "4c", 0, 0.583, 0.25], ["Al", "4c", 0, 0.9207, 0.25]], "relaxed_in": "r²SCAN", "starting_structure": "a calculated one from the Alexandria database"}, "ground_state": {"method": "r²SCAN", "program": "our DFT code", "energy_above_hull_meV_per_atom": 48, "magnetic_order": "antiferromagnetic"}, "notes_on_the_results": {"notes": ["Within 1.5 eV of the Fermi level the density of states, per eV and atom and averaged over about 0.1 eV, is highest (1.79) at −1.45 eV. It stays above half of that from −2.68 to −1.07 eV, which reaches beyond those 1.5 eV. Within 1.5 eV of the Fermi level it is lowest (0.31) at +0.20 eV."]}, "run_times": {"this_property": ["Our DFT code, r²SCAN single point with density of states (6 atoms, 1,296 k-points, 8,993-point k-mesh for the density of states, spin-polarised): 1.7 min on 16 vCPUs (AMD EPYC)."]}}